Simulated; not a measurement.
{"formula": "Ca2Pd5Ga2Al", "space_group": "P4/mbm", "property": "plasma frequency and Fermi velocity", "method": {"name": "r²SCAN", "program": "The DFT code and BoltzTraP2 26.3.1", "known_error": "In our tests on 28 metals, its plasma frequencies missed the measured ones by 13% in the median and were mostly too high, most of all in the magnets Fe and FeSn, at 1.7 and 2.6 times the measured."}, "notes": ["BoltzTraP2 interpolated the bands from 1064 irreducible k-points. The sums over the Fermi surface are at 300 K, without spin–orbit coupling. The plasma frequency is Drude's, unscreened. All electrons are taken to have one mean free path λ, which isn't calculated. Correlations that make electrons heavier are left out."], "values": {"plasma_frequency_eV": 3.94, "rms_fermi_velocity_1e5_m_per_s": 5.64, "resistivity_times_mean_free_path_1e-16_ohm_m2": 19.3, "lowest_plasma_frequency_eV": 3.65, "highest_plasma_frequency_eV": 4.47, "resistivity_times_mean_free_path_along_best_axis_1e-16_ohm_m2": 15.9, "resistivity_times_mean_free_path_along_worst_axis_1e-16_ohm_m2": 21.7}, "structure": {"cell": {"a": 10.207, "c": 3.344}, "sites": [["Ca", "4g", 0.1737, 0.6737, 0], ["Pd", "2c", 0, 0.5, 0.5], ["Pd", "8j", 0.0573, 0.1963, 0.5], ["Ga", "4g", 0.372, 0.872, 0], ["Al", "2a", 0, 0, 0]], "relaxed_in": "r²SCAN", "starting_structure": "a calculated one from the Alexandria database"}, "ground_state": {"method": "r²SCAN", "program": "dft", "energy_above_hull_meV_per_atom": 86, "magnetic_order": "none"}, "notes_on_the_results": {"notes": ["The plasma frequency is 3.65 eV in the ab plane and 4.47 along c, with a root mean square of 3.94. On their own k-mesh, these sums have 0.33 states per eV and atom at the Fermi level.", "The resistivity times λ is 21.7 × 10⁻¹⁶ Ω m² in the ab plane and 15.9 along c, with a harmonic mean of 19.3."]}, "run_times": {"this_property": ["r²SCAN single point with band energies, 10 runs (20 atoms, 126 k-points): from 29 s (bands at 78 k-points) to 99 s (bands at 320 k-points) on 16 vCPUs (Intel Xeon), summing to 11 min.", "BoltzTraP2, band interpolation and Boltzmann transport, 5 runs (20 atoms, 9 bands): from 3 s (36 irreducible k-points) to 11 s (1,064 irreducible k-points) on 4 vCPUs (AMD EPYC), summing to 31 s.", "Together these used 3.0 vCPU-hours."]}}